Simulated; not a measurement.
{"formula": "TlZnPdF6", "space_group": "Imma", "property": "altermagnetism and spin splitting", "method": {"name": "r²SCAN", "program": "dft", "known_error": "Its classing of a given order agreed with a second analysis for all 137 antiferromagnets in our tests, and r²SCAN overstated the largest splitting by 40% in the one metal that we set against photoemission (Yang et al., arXiv:2405.12575)."}, "notes": ["These values belong to the calculated collinear order, which may well not be the real one, and another order would have others.", "The remaining notes are on the crystal's structure and ground state.", "r²SCAN can choose the wrong magnetic order, or give one to a crystal that really has none."], "caution": "Some of these results are doubtful; see the notes after them.", "structure": {"cell": {"a": 7.154, "b": 7.859, "c": 10.248}, "sites": [["Tl", "4e", 0, 0.25, 0.5939], ["Zn", "4c", 0.25, 0.25, 0.25], ["Pd", "4a", 0, 0, 0], ["F", "4e", 0, 0.25, 0.3245], ["F", "4e", 0, 0.25, 0.9157], ["F", "16j", 0.2022, 0.0587, 0.1207]], "relaxed_in": "r²SCAN", "starting_structure": "a calculated one from the Alexandria database"}, "values": {"is_altermagnet": true, "largest_spin_moment_within_a_sphere_μB": 0.53, "wave_type": "d", "mean_splitting_in_the_top_1_eV_of_filled_states_eV": 0.003, "mean_splitting_in_the_bottom_1_eV_of_empty_states_eV": 0.03, "largest_splitting_in_those_filled_states_eV": 0.018, "is_clearly_below_other_sorts_of_order": false, "best_other_order_less_best_altermagnet_meV_per_magnetic_atom": -0.1}, "ground_state": {"method": "r²SCAN", "program": "dft", "energy_above_hull_meV_per_atom": 52, "magnetic_order": "antiferromagnetic"}, "notes_on_the_results": {"notes": ["In the calculated order, spins are opposed in all of the Pd–Pd pairs at 3.93 Å. The real crystal's pattern can be another.", "It is an altermagnet, of d-wave type. No translation or inversion takes one spin's atoms to the other's, but a twofold rotation does. So the two spins' bands are split, with a sign that changes across two surfaces through Γ. Of the orders that were searched, the best that isn't an altermagnet lies within 1 meV per Pd of it, which is too close to rank. That compares the best order of each sort on the structure and k-points of the search's rougher runs, and so leaves out what each gains by relaxing. An order that alternates from cell to cell is no altermagnet. For each of the 4 distinct ways to double the cell, the one that is most like this order was also run, with no atom moved from this order's own relaxed structure. The lowest of those, which alternates across the (101) planes, lies within 1 meV per Pd of it, which is too close to rank. The energy that is given for the best other order counts the lowest of the doubled cells too.", "The splittings leave out spin–orbit coupling, and are between each band and the same band of the other spin at its k-point. A mean splitting is over a mesh of 251 k-points that is skewed to keep off the planes where symmetry allows no splitting. The largest splitting found in the top 1 eV of the filled states is 0.018 eV, between −0.04 and −0.02 eV from the valence top, at the zone-boundary point k = (0, 0.5, 0.5). Bands are paired in order of energy, which understates a splitting where they cross. Here k is in the reciprocal axes of the conventional cell.", "The remaining notes are on the crystal's structure and ground state.", "Without a U, the gap in r²SCAN of a compound with moments on an open d shell can be several times too narrow."]}, "run_times": {"this_property": ["r²SCAN single point with band energies (18 atoms, 144 k-points, bands at 125 k-points, spin-polarised): 46 s on 16 vCPUs (Intel Xeon).", "r²SCAN single point, 5 runs (spin-polarised): from 7 s (18 atoms, 4×4×4 k-mesh) to 27 s (36 atoms, 32 k-points) on 16 vCPUs, summing to 93 s.", "Together these used 37 vCPU-minutes."]}}